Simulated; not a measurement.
{"formula": "KAg2PSe3S", "space_group": "Cm", "property": "orbital make-up of the electronic states", "method": {"name": "r²SCAN+rVV10, with Löwdin's projections of the states", "program": "our DFT code", "known_error": "In our tests on 61 crystals, our DFT code and VASP agreed within 0.05 eV on a centre and 1 point on a share nine times in ten, but another choice of orbitals often changes a share by 10 to 60% of itself, and typically moves a centre by 0.1 eV, or by 0.3 for an early metal's d and 0.7 for a metal's p."}, "notes": ["Our DFT code projects the states on free atoms' orbitals, made orthogonal by Löwdin's method, and our own script averages over energy, so counts and shares are approximate.", "A shell's centre is the mean energy of the middle 80% of its filled states, over all its element's atoms, and its marks are the means around their 10% and 90% points. Its count includes its share of the bonds, so a formally empty shell has one too.", "Energies are from the valence-band top, and states are counted down to −12 eV, or −17 for K 3p, P 3p, Se 4p and S 3p. A shell may have gaps between its marks, so its centre is a mean and needn't be a level. Weight in a distant band can pull a mark far out, and the centre too.", "The shares of the highest filled and the lowest empty state are means over any states that are degenerate with them. Those within 0.3 eV can differ, since a flatter band nearby can outweigh that state.", "These states are calculated without spin–orbit coupling, which would split Se 4p.", "The remaining notes are on the crystal's structure and ground state.", "r²SCAN+rVV10 puts Cu's and Ag's filled d levels too high, so such a compound's gap is typically 0.6 to 1.1 eV too narrow, and can close."], "caution": "Some of these results are doubtful; see the notes after them.", "values": {"filled_shells": {"K 3p": {"electrons_per_atom": 6.0, "centre_eV": -14.02, "lower_mark_eV": -14.3, "upper_mark_eV": -13.6}, "Ag 4d": {"electrons_per_atom": 9.9, "centre_eV": -3.95, "lower_mark_eV": -5.0, "upper_mark_eV": -2.4}, "P 3p": {"electrons_per_atom": 2.9, "centre_eV": null, "lower_mark_eV": null, "upper_mark_eV": -4.0}, "Se 4p": {"electrons_per_atom": 4.7, "centre_eV": -3.27, "lower_mark_eV": -6.6, "upper_mark_eV": -1.1}, "S 3p": {"electrons_per_atom": 4.7, "centre_eV": -3.84, "lower_mark_eV": -7.0, "upper_mark_eV": -1.4}}, "shares_within_0.3_eV_of_the_valence_band_top_percent": {"Se 4p": 59, "Ag 4d": 23, "S 3p": 14, "P 3p": 1, "the rest": 3}, "shares_within_0.3_eV_of_the_conduction_band_bottom_percent": {"Se 4p": 14, "S 3p": 3, "Ag 4d": 1, "the rest": 83}, "shares_of_the_highest_filled_state_percent": {"Se 4p": 60, "Ag 4d": 23, "S 3p": 15, "the rest": 2}, "shares_of_the_lowest_empty_state_percent": {"Se 4p": 9, "S 3p": 1, "the rest": 90}}, "structure": {"cell": {"a": 8.324, "b": 9.743, "c": 6.325, "beta": 130.02}, "sites": [["K", "2a", 0, 0, 0], ["Ag", "4b", 0.0139, 0.2564, 0.5034], ["P", "2a", 0.5115, 0, 0.0224], ["Se", "2a", 0.177, 0, 0.6419], ["Se", "4b", 0.1549, 0.311, 0.012], ["S", "2a", 0.5505, 0, 0.377]], "relaxed_in": "r²SCAN+rVV10", "starting_structure": "a calculated one from the Open Quantum Materials Database"}, "ground_state": {"method": "r²SCAN+rVV10", "program": "our DFT code", "energy_above_hull_meV_per_atom": 6, "magnetic_order": "none"}, "notes_on_the_results": {"notes": ["Part of P 3p lies far down, among the s bands, which pull its lower mark down to −14.0 eV, and can pull its centre too, which comes out at −7.79 eV, so neither is given as a value.", "The highest energy at which K 3p holds most of the states is −13.99 eV, with no empty range between that and the next filled states.", "The rest of the states lies in shells that aren't named, such as most elements' outer s, or in no orbital, as between the atoms. At the conduction-band bottom it is so large that the named shells are a poor description. Most metals' empty p shells aren't projected on, so their neighbours' counts and shares take in part of that weight."]}, "run_times": {"this_property": ["Our DFT code, r²SCAN+rVV10 single point with density of states (8 atoms, 6×6×6 k-mesh, 1,452-point k-mesh for the density of states): 99 s on 16 vCPUs (Intel Xeon)."]}}